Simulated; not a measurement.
{"property": "core-level binding energies and their shifts (XPS)", "surface": "amorphous Al₂O₃ with 7.2 OH per nm²", "species": "W(CO)6 (hexacarbonyltungsten), adsorbed whole. No atom of it is within bonding distance of the surface. It accepts 1 hydrogen bond. Within the slab 1 O–H bond opened and 1 O–H bond formed.", "structure_from": "r²SCAN+rVV10 in our DFT code relaxed it, after a search with a learned potential. It's the lowest structure found in which the adsorbate stays whole, and its reactions, which may lead lower, weren't searched for. In that functional it lies at -0.82 eV from the clean slab and the free adsorbate.", "series": ["Core levels after adsorption of compounds of W on amorphous Al₂O₃ with 7.2 OH per nm², changing the ligands", "Core levels after adsorption of W(CO)6 on hydroxylated amorphous oxides, changing the oxide"], "slab": "The slab was cut from a glass that the learned potential PET-MAD-S 1.6 quenched from the melt, and that r²SCAN+rVV10 relaxed to zero stress. Its lower part is held, and carries three split water molecules. That potential placed the water, and annealed the slab, and r²SCAN+rVV10 then chose among several forms. Here its cell has 36 Al, 67 O, 14 H, W and 6 C in all, on 1.11 nm², which makes 0.90 of the added species per nm². This is one patch of 1.1 nm² of one glass, whose sites differ from each other and from other patches'. The clean face is metastable, as a rearranged form of a slab of 111 atoms lies about 1.0 eV lower in r²SCAN+rVV10.", "definition": "A binding energy is the energy that takes one electron out of that atom's core shell, with the other electrons relaxed and the nuclei held, as in the main line of an X-ray photoelectron spectrum (XPS). It counts from the clean face's vacuum level, with the substrate's own lines held where they are on the clean face, as spectra are aligned in practice. A measured spectrum counts from the sample's Fermi level, and so lies several eV lower, so it's the distances between the lines here, the substrate's included, that compare with one. A shift is this line less the other, so that a positive one is a higher binding energy. Its initial-state part is the change in the depth of the shell's Kohn–Sham level without a hole, and its final-state part is the rest, which is negative where the hole is better screened. Satellites, multiplets and vibrations are left out.", "method": "Plane-wave PAW DFT in VASP 6.6.1, in r²SCAN, HSE06 and PBEsol, all on that one structure, with a cutoff of 450 eV, real-space projectors, Gaussian smearing of 0.05 eV, the Γ point, and the Coulomb kernel cut off across the vacuum. The PAW files are Al_GW, O, H, W_sv_GW and C. Each energy is the difference of two self-consistent total energies, with and without the hole (ΔSCF). The hole is spherical and has no spin, and the rest of the core is frozen. The runs have no spin. The electron leaves the slab. Our own classical correction turns the thin slab, with a hole in every cell, into a thick solid with one hole. It treats the hole as a charge in a layered dielectric (after Komsa and Pasquarello, Phys. Rev. Lett. 110, 095505, 2013), whose permittivity is the slab's own answer to a field in r²SCAN. With a hole the bands' fillings are held, with few or no empty bands, so VASP's warnings of too few bands and of their order are expected. The energy is minimised until a step gains under 3 meV, or for at most 16 steps (twice, if those still gain over 30), in PBEsol from the ground state's orbitals, and then in each other functional from the last one's. That aims at the state which grows out of the ground state, though where the hole pulls an empty level down, electrons can drift into it. Charges are Bader's, from critic2, and count the hole's own. They're only a rough guide to a shift, since a hole makes its atom's basin swell, and the border between two atoms of one element moves easily. So a species' gain of Bader electrons overstates what the hole draws from the slab, most of all where its atom is bonded to the surface. A bond here is a distance within about 0.4 Å of the sum of two covalent radii.", "scale": "The calculation gives only differences, so each functional is made to match one measured line of each element, which no shift depends on: W 4f7/2 at 31.4 eV from the Fermi level in tungsten (as given by the X-Ray Data Booklet), with HSE06 made to match r²SCAN on a smaller cell of it; O 1s at 539.9 eV in H2O gas (as given by Ozaki et al., 2016); C 1s at 290.84 eV in CH4 gas (as given by Wang and Chong, 2025); Al 2p3/2 at 72.7 eV from the Fermi level in aluminium (as given by Preobrajenski et al., 2021), with HSE06 made to match r²SCAN on AlCl3 gas instead. ", "known_errors": "Our lab check was on OH, water and small molecules on oxides, half of them on TiO₂. r²SCAN missed 14 measured shifts between two lines of one element in one sample by 0.30 eV on average, or 11% of their mean size (HSE06 by 0.31 eV and PBEsol by 0.29 eV), and by 1.1 at most, and had the right sign in 14 of the 14 of 0.2 eV or more. It missed 4 distances between lines of unlike elements by 0.34 eV on average, or 0.16% (HSE06 by 0.26 eV and PBEsol by 0.53 eV), and by 0.5 at most. That met our own marks. It had no case like this one, with such a species on this sort of substrate, so these values' errors may be larger. A transition metal's own line in a compound is less sure: r²SCAN missed 6 measured shifts of Ti, Cr, Fe and Co between gases by 0.45 eV on average, or 18% (HSE06 by 0.30 eV). The scale of W and Al is set in a metallic crystal, and carries over to other materials less well. On such scales r²SCAN's binding energies of gases were off from measurements by -0.1 to +0.1 eV for Sn, -1.2 to -0.3 eV for Ti, -1.1 to -0.3 eV for Cr, +0.3 to +0.4 eV for Fe and +0.2 to +0.9 eV for Co (at most 0.3%), and no other element was tested. A distance between such a line and another element's has that error too, and shifts between like compounds should be surer. On the molecules by which we chose the PAW files, r²SCAN's shifts differed on average from those of all-electron PySCF, whose whole core relaxes, by 0.07 eV for W (1%; 4 molecules; 0.03 eV in the final-state part alone), 0.03 eV for O (2%; 8 molecules; 0.05 eV in the final-state part alone), 0.05 eV for C (1%; 10 molecules; 0.03 eV in the final-state part alone) and 0.15 eV for Al (6%; 6 molecules; 0.09 eV in the final-state part alone). In tests on a few insulators and semiconductors, a line moved by 0.03 eV on average and 0.16 at most with the holes twice as far apart, at the same coverage (21 holes, in PBEsol); by 0.03 eV on average and 0.10 at most with a thicker slab (9 holes, in PBEsol); by 0.01 eV on average and 0.08 at most with a finer k-mesh (15 holes, in PBEsol); by 0.03 eV on average and 0.13 at most with a cutoff of 600 eV and exact projectors (9 holes, in r²SCAN). Between our thin slabs of one compound, the distance of the substrate's own lines from each other varies by up to about 0.4 eV (0.7 in SrTiO₃). No shift of a surface species from a free molecule was checked against measurements, and such a one also has the error of the face's vacuum level. The lines are for this coverage, and include the field of the species in the other cells. In three PBEsol tests outside metals, a quarter of the coverage moved a line by 0.14 to 0.37 eV, or 14 to 27% of the species' change to the vacuum level. A line also depends on its structure: bonds 0.02 Å shorter moved one molecule's Hf 4f by 0.22 eV.", "substrate": {"about": "Its own lines are of a hole on one atom near the clean slab's middle, which is only 5 Å under its outermost atoms, moved by their initial-state shifts to the mean of that element's atoms there.", "binding_energy_eV": {"Al 2p3/2": {"r²SCAN": 79.2, "HSE06": 79.16, "PBEsol": 78.93}, "O 1s": {"r²SCAN": 536.03, "HSE06": 535.99, "PBEsol": 536.04}}, "standard_deviation_of_those_atoms'_levels_in_r²SCAN_eV": {"Al": 0.38, "O": 0.44}, "electronic_permittivity_in_the_slab's_middle_in_r²SCAN": 2.8, "change_of_the_vacuum_level_from_the_clean_face's_in_r²SCAN_eV": 0.09}, "lines": [{"line": "W 4f7/2", "atom": "W1", "which_is": "W in W(CO)6 (which has no bond to the surface), bonded to 6 C", "atoms_like_it_with_itself": 1, "bond_lengths_ang": {"C": [2.03, 2.04, 2.05, 2.05, 2.05, 2.06]}, "height_over_the_clean_face's_outermost_heavy_atom_ang": 2.0, "binding_energy_eV": {"r²SCAN": 37.18, "HSE06": 36.92, "PBEsol": 37.07}, "in_r²SCAN": {"bader_charge_without_and_with_the_hole_e": [1.58, 1.32], "species'_gain_of_bader_electrons_with_the_hole": 0.06, "correction_for_the_hole's_images_already_included_eV": 3.29}}, {"line": "O 1s", "atom": "O2", "which_is": "O in W(CO)6 (which has no bond to the surface), bonded to C", "atoms_like_it_with_itself": 6, "bond_lengths_ang": {"C": [1.14]}, "height_over_the_clean_face's_outermost_heavy_atom_ang": 1.6, "binding_energy_eV": {"r²SCAN": 538.91, "HSE06": 538.93, "PBEsol": 538.84}, "shifts": [{"from": "the substrate's own line", "eV": {"r²SCAN": 2.88, "HSE06": 2.93, "PBEsol": 2.8}, "initial-state_part_in_r²SCAN_eV": 3.05, "final-state_part_in_r²SCAN_eV": -0.17}], "in_r²SCAN": {"bader_charge_without_and_with_the_hole_e": [-1.14, -0.68], "species'_gain_of_bader_electrons_with_the_hole": 0.06, "range_of_the_like_atoms'_initial-state_shifts_from_this_one_eV": [-0.05, 0.12], "correction_for_the_hole's_images_already_included_eV": 3.28}}, {"line": "C 1s", "atom": "C3", "which_is": "C in W(CO)6 (which has no bond to the surface), bonded to O and W", "atoms_like_it_with_itself": 6, "bond_lengths_ang": {"O": [1.14], "W": [2.05]}, "height_over_the_clean_face's_outermost_heavy_atom_ang": 1.8, "binding_energy_eV": {"r²SCAN": 292.55, "HSE06": 292.93, "PBEsol": 292.48}, "in_r²SCAN": {"bader_charge_without_and_with_the_hole_e": [0.88, 0.33], "species'_gain_of_bader_electrons_with_the_hole": 0.06, "range_of_the_like_atoms'_initial-state_shifts_from_this_one_eV": [-0.04, 0.13], "correction_for_the_hole's_images_already_included_eV": 3.29}}, {"line": "O 1s", "atom": "O4", "which_is": "surface O bonded to H and 2 Al", "atoms_like_it_with_itself": 1, "bond_lengths_ang": {"H": [1.03], "Al": [1.79, 1.8]}, "hydrogen_bonds": ["donated to O, 1.54 Å from the H"], "height_over_the_clean_face's_outermost_heavy_atom_ang": -2.5, "binding_energy_eV": {"r²SCAN": 537.72, "HSE06": 537.71, "PBEsol": 537.65}, "shifts": [{"from": "the substrate's own line", "eV": {"r²SCAN": 1.69, "HSE06": 1.72, "PBEsol": 1.6}, "initial-state_part_in_r²SCAN_eV": 1.25, "final-state_part_in_r²SCAN_eV": 0.44}], "in_r²SCAN": {"bader_charge_without_and_with_the_hole_e": [-1.57, -0.9], "correction_for_the_hole's_images_already_included_eV": 2.89}}, {"line": "O 1s", "atom": "O5", "which_is": "surface O bonded to 3 Al", "atoms_like_it_with_itself": 1, "bond_lengths_ang": {"Al": [1.78, 1.79, 1.99]}, "hydrogen_bonds": ["accepted from O, 1.54 Å from the H"], "height_over_the_clean_face's_outermost_heavy_atom_ang": -2.9, "binding_energy_eV": {"r²SCAN": 535.79, "HSE06": 535.75, "PBEsol": 535.86}, "shifts": [{"from": "the substrate's own line", "eV": {"r²SCAN": -0.24, "HSE06": -0.24, "PBEsol": -0.18}, "initial-state_part_in_r²SCAN_eV": -0.25, "final-state_part_in_r²SCAN_eV": 0.01}], "in_r²SCAN": {"bader_charge_without_and_with_the_hole_e": [-1.62, -0.93], "correction_for_the_hole's_images_already_included_eV": 2.89}}], "agreement_of_the_functionals": {"shifts_whose_sign_they_agree_on": 3, "shifts_whose_sign_they_disagree_on": 0, "their_mean_span": "0.11 eV, or 7% of the shifts' mean size"}, "clean_face's_top_atoms'_binding_energies_in_r²SCAN_eV": ["O bonded to H and 2 Al, 1.3 Å deep: 537.32", "O bonded to H and 2 Al, 2.4 Å deep: 537.54", "O bonded to H and Al, 0.0 Å deep: 536.31", "O bonded to H and Al, 0.5 Å deep: 537.19", "O bonded to H and 3 Al, 2.9 Å deep: 537.35", "O bonded to 3 Al, 2.8 Å deep: 535.97", "O bonded to 3 Al, 2.8 Å deep: 536.76", "O bonded to 2 Al, 2.5 Å deep: 535.84"], "structure": {"about": "In Å, with z along the outward normal. The atoms with lines are numbered, and the rest of the species and the slab's nearest atoms follow.", "cell_ang": [[10.363, 0.0, 0.0], [-0.074, 10.699, 0.0], [0.0, 0.0, 27.0]], "atoms": ["W1 0.00 0.00 0.00", "O2 -0.65 3.10 -0.34", "C3 -0.43 1.99 -0.22", "O4 0.02 2.54 -4.45", "O5 -2.34 1.73 -4.90", "C -1.99 -0.44 0.28", "O -3.09 -0.76 0.38", "C 0.44 -1.99 0.26", "O 0.69 -3.08 0.46", "C 0.32 0.31 2.00", "O 0.49 0.49 3.12", "C -0.39 -0.23 -1.99", "O -0.62 -0.32 -3.11", "C 1.95 0.35 -0.45", "O 3.04 0.54 -0.74", "H -0.95 2.17 -4.42", "Al -3.21 3.19 -5.43", "Al -2.17 0.06 -5.54", "Al -0.30 4.23 -4.96", "Al 0.94 1.38 -5.47", "Al -3.69 1.35 -3.49", "H -5.88 0.66 -2.22", "O -3.48 -0.32 -4.29", "O -4.28 3.00 -3.92", "H -2.73 2.34 -1.66", "H 0.51 6.69 -1.98", "H -4.11 -2.23 -1.53", "O -2.00 4.36 -4.71", "H 1.47 8.80 -3.39", "O -0.26 0.28 -6.00", "O 1.93 2.44 -6.45", "O -3.20 0.14 -7.05", "O 1.41 8.77 -4.36", "O -2.80 1.44 -1.99", "O -2.86 3.39 -7.30", "O -0.08 4.48 -6.69", "O 0.94 5.39 -4.37", "O -5.30 0.43 -2.95", "O 0.46 7.45 -2.57"]}, "run_times": ["the ground state of a slab in VASP, in PBEsol and then r²SCAN and then HSE06, with its answer to a field (124 atoms): 1,005 s on 16 vCPUs (AMD EPYC).", "a core hole of a slab in VASP, in PBEsol and then r²SCAN and then HSE06, 5 runs (124 atoms): 715 to 1,002 s each on 16 vCPUs (AMD EPYC, Intel Xeon)."]}